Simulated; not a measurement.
{"formula": "Zn3As2", "space_group": "P4_2/nmc", "property": "orbital make-up of the electronic states", "method": {"name": "r²SCAN, with Löwdin's projections of the states", "program": "our DFT code", "known_error": "In our tests on 61 crystals, our DFT code and VASP agreed within 0.05 eV on a centre and 1 point on a share nine times in ten, but another choice of orbitals often changes a share by 10 to 60% of itself, and typically moves a centre by 0.1 eV, or by 0.3 for an early metal's d and 0.7 for a metal's p."}, "notes": ["Our DFT code projects the states on free atoms' orbitals, made orthogonal by Löwdin's method, and our own script averages over energy, so counts and shares are approximate.", "A shell's centre is the mean energy of the middle 80% of its filled states, over all its element's atoms, and its marks are the means around their 10% and 90% points. Its count includes its share of the bonds, so a formally empty shell has one too.", "In our tests against measurement (in arXiv:1505.05245 and arXiv:2007.11150), r²SCAN put the d states of Zn and Cd 1.6 to 3.2 eV too high.", "Energies are from the valence-band top, and states are counted down to −17 eV. A shell may have gaps between its marks, so its centre is a mean and needn't be a level. Weight in a distant band can pull a mark far out, and the centre too.", "The shares of the highest filled and the lowest empty state are means over any states that are degenerate with them. Those within 0.3 eV can differ, since a flatter band nearby can outweigh that state."], "caution": "Some of these results are doubtful; see the notes after them.", "structure": {"origin_choice": 2, "cell": {"a": 8.32, "c": 11.728}, "sites": [["Zn", "8g", 0.25, 0.0305, 0.1365], ["Zn", "8g", 0.25, 0.5024, 0.3948], ["Zn", "8g", 0.25, 0.5292, 0.8611], ["As", "4c", 0.75, 0.25, 0.0012], ["As", "4d", 0.25, 0.25, 0.4963], ["As", "8f", 0.0015, 0.9985, 0.25]], "relaxed_in": "r²SCAN", "starting_structure": "a calculated one from the Open Quantum Materials Database"}, "values": {"filled_shells": {"Zn 3d": {"electrons_per_atom": 10.0, "centre_eV": -7.54, "lower_mark_eV": -7.8, "upper_mark_eV": -7.2}, "As 4s": {"electrons_per_atom": 1.8, "centre_eV": -11.29, "lower_mark_eV": -12.3, "upper_mark_eV": -5.8}, "As 4p": {"electrons_per_atom": 4.7, "centre_eV": -3.11, "lower_mark_eV": -6.5, "upper_mark_eV": -1.0}}, "shares_within_0.3_eV_of_the_valence_band_top_percent": {"As 4p": 88, "Zn 3d": 6, "the rest": 6}, "shares_within_0.3_eV_of_the_conduction_band_bottom_percent": {"As 4p": 13, "As 4s": 11, "Zn 3d": 1, "the rest": 75}, "shares_of_the_highest_filled_state_percent": {"As 4p": 91, "Zn 3d": 6, "the rest": 3}, "shares_of_the_lowest_empty_state_percent": {"As 4s": 13, "As 4p": 10, "Zn 3d": 1, "the rest": 75}}, "ground_state": {"method": "r²SCAN", "program": "our DFT code", "energy_above_hull_meV_per_atom": 0, "magnetic_order": "none"}, "notes_on_the_results": {"notes": ["At the conduction-band bottom the band is so light that few k-points lie near it, so the shares within 0.3 eV of it may be off by 10 points.", "The rest of the states lies in shells that aren't named, such as most elements' outer s, or in no orbital, as between the atoms. At the conduction-band bottom it is so large that the named shells are a poor description. Most metals' empty p shells aren't projected on, so their neighbours' counts and shares take in part of that weight.", "The remaining notes are on the crystal's structure and ground state.", "In r²SCAN, a gap as narrow as this crystal's is often half the real one, or less."]}, "run_times": {"this_property": ["Our DFT code, r²SCAN single point with density of states (40 atoms, 48 k-points, 245-point k-mesh for the density of states): 1.8 min on 16 vCPUs (AMD EPYC)."]}}